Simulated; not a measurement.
{"formula": "Y2Pd3ZnSi4", "space_group": "P-4m2", "property": "electric field gradients and quadrupole couplings", "method": {"name": "r²SCAN", "program": "our DFT code", "known_error": "In our tests on 74 crystals, 83 quadrupole couplings of various elements lay typically 10% from the measured ones, and within 25% four times in five, though small ones can be far off."}, "notes": ["The gradients are for atoms at rest. Vzz is the tensor's principal value of largest size. A coupling is the size of eQVzz/h, for the isotope's tabulated quadrupole moment Q (Stone, IAEA, INDC(NDS)-0833, 2021). A site's number counts its element's sites in the structure's order."], "caution": "Some of these results are doubtful; see the notes after them.", "values": {"sites": {"Y": {"Vzz_1e21_V_per_m2": 3.94, "asymmetry": 0.22}, "Pd1": {"Vzz_1e21_V_per_m2": -4.22, "asymmetry": 0.0, "isotope": "105Pd", "quadrupole_coupling_size_MHz": 67.4, "highest_NQR_line_MHz": 20.2}, "Pd2": {"Vzz_1e21_V_per_m2": -1.42, "asymmetry": 0.38, "isotope": "105Pd", "quadrupole_coupling_size_MHz": 22.7, "highest_NQR_line_MHz": 6.63}, "Zn": {"Vzz_1e21_V_per_m2": -2.21, "asymmetry": 0.0, "Vzz_axis": "along c", "isotope": "67Zn", "quadrupole_coupling_size_MHz": 6.52, "highest_NQR_line_MHz": 1.96}, "Si1": {"Vzz_1e21_V_per_m2": -3.18, "asymmetry": 0.0}, "Si2": {"Vzz_1e21_V_per_m2": -3.08, "asymmetry": 0.0}, "Si3": {"Vzz_1e21_V_per_m2": -0.51, "asymmetry": 0.35}}}, "structure": {"cell": {"a": 4.089, "c": 10.203}, "sites": [["Y", "2g", 0, 0.5, 0.2508], ["Pd", "1a", 0, 0, 0], ["Pd", "2g", 0, 0.5, 0.626], ["Zn", "1b", 0.5, 0.5, 0], ["Si", "1c", 0.5, 0.5, 0.5], ["Si", "1d", 0, 0, 0.5], ["Si", "2g", 0, 0.5, 0.8607]], "relaxed_in": "r²SCAN", "starting_structure": "a calculated one from the Alexandria database"}, "ground_state": {"method": "r²SCAN", "program": "our DFT code", "energy_above_hull_meV_per_atom": 50, "magnetic_order": "none"}, "notes_on_the_results": {"notes": ["The gradient at Pd1 and Pd2 is what is left of large parts that cancel. In our repeats of gradients over 0.3 × 10²¹ V/m² that passed our other checks, our DFT code's and VASP's sizes differed by over a quarter at 3 of 36 sites of Pd and 12 of 55 of Pt.", "At Y, Pd1, Pd2, Si1, Si2 and Si3, a coarser mesh of k-points may change the gradient by up to a quarter, or by 0.04 × 10²¹ V/m² where it is small."]}, "run_times": {"this_property": ["Our DFT code, r²SCAN single point with electric field gradients, 2 runs (10 atoms): 14 s (1,152 k-points) and 22 s (2,312 k-points) on 16 vCPUs (AMD EPYC)."]}}